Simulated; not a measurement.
{"formula": "Pb2As2O5", "space_group": "P2_1/c", "property": "effective masses", "method": {"name": "r²SCAN without spin–orbit coupling or phonons, as the bare bands' conductivity masses, averaged over each edge's carriers at 300 K", "program": "The DFT code and BoltzTraP2 26.3.1", "known_error": "Without spin–orbit coupling, masses in compounds of Tl, Pb, Bi, Po or At can be far off, and in our tests on two lead chalcogenides were about four times the measured ones or more."}, "notes": ["A carrier's mass is the harmonic mean over directions.", "The distance to the next band is the least at one k-point, among the states within 0.1 eV of the edge.", "Spin–orbit coupling on its heavy atoms can change the masses markedly.", "Coordinates of k are in the reciprocal axes of the conventional cell.", "The remaining notes are on the crystal's structure and ground state.", "The gap in r²SCAN is typically 20 to 30% too narrow, by our tests.", "With spin–orbit coupling a gap in r²SCAN is usually too narrow, so it needn't be nearer the real one than the gap without."], "caution": "The crystal's structure or ground state is in some doubt; see the notes after the results.", "values": {"electron_mass_mₑ": 1.5, "electron_masses_by_direction_mₑ": {"at 14° from c": 1.1, "along b": 1.4, "at 14° from the normal to the bc plane": 2.8}, "electron_density_of_states_mass_mₑ": 2.5, "effective_density_of_conduction_states_at_300_K_per_cm3": 1e+20, "conduction_bottom_at": "near k = (0, 0.38, 0)", "distance_to_the_next_conduction_band_eV": 0.0, "hole_mass_mₑ": 2.9, "hole_masses_by_direction_mₑ": {"at 3° from a": 1.7, "along b": 2.6, "at 3° from the normal to the ab plane": 24}, "hole_density_of_states_mass_mₑ": 4.8, "effective_density_of_valence_states_at_300_K_per_cm3": 2.6e+20, "valence_top_at": "zone-boundary point k = (0.5, 0, 0)", "distance_to_the_next_valence_band_eV": 0.0}, "structure": {"cell": {"a": 8.614, "b": 5.729, "c": 13.716, "beta": 109.21}, "sites": [["Pb", "4e", 0.1424, 0.1583, 0.1192], ["Pb", "4e", 0.3476, 0.6591, 0.2979], ["As", "4e", 0.1164, 0.127, 0.3699], ["As", "4e", 0.3858, 0.6296, 0.0638], ["O", "4e", 0.0707, 0.0002, 0.6989], ["O", "4e", 0.1802, 0.61, 0.9665], ["O", "4e", 0.2364, 0.0466, 0.2922], ["O", "4e", 0.3452, 0.6658, 0.647], ["O", "4e", 0.379, 0.1201, 0.6384]], "relaxed_in": "r²SCAN", "starting_structure": "a measured one from the Crystallography Open Database"}, "ground_state": {"method": "r²SCAN", "program": "dft", "energy_above_hull_meV_per_atom": 0, "magnetic_order": "none"}, "notes_on_the_results": {"notes": ["The remaining notes are on the crystal's structure and ground state.", "The ground state's band edges weren't searched for again with spin–orbit coupling, so its gap with that may be too wide."]}, "run_times": {"this_property": ["r²SCAN single point with band energies, 6 runs (36 atoms, 18 k-points): from 19 s (bands at 32 k-points) to 1.8 min (bands at 320 k-points) on 16 vCPUs (AMD EPYC), summing to 8.5 min.", "r²SCAN single point with band energies (36 atoms, 18 k-points, bands at 1 k-point): 17 s on 4 vCPUs (AMD EPYC).", "BoltzTraP2, band interpolation and Boltzmann transport (36 atoms, 8 bands, 760 irreducible k-points): 16 s on 4 vCPUs (Intel Xeon).", "Together these used 2.3 vCPU-hours."]}}